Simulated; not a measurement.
{"formula": "MoAl5", "space_group": "R-3c", "property": "Bader charges", "method": {"name": "r²SCAN, with Bader's analysis of the density", "program": "our DFT code", "known_error": "In our tests on over 100 crystals, our DFT code's and VASP's mean charges of an element differed by 0.01 e in the median, and by about 0.3 e at most, in perchlorates, where our DFT code's match a calculation with all the electrons."}, "notes": ["Sites are numbered by element in the order of the structure's list, and are given only where an element's atoms differ by 0.05 e or more.", "A Bader charge is not an oxidation state: in a salt it's usually smaller, and in an alloy it also counts how the atoms share the space.", "Our own script averages the atoms' charges, and gives any maximum of the density on a bond between two like atoms of a non-metal or metalloid to those atoms.", "Electrons between the atoms, as in an electride, count as an atom's unless the density has a maximum there.", "The remaining notes are on the crystal's structure and ground state.", "A real form can lie above another if it is made at high pressure or temperature. DFT can also misrank two forms, as r²SCAN puts rutile above anatase, and hcp Co above bcc."], "caution": "The crystal's structure or ground state is in some doubt; see the notes after the results.", "structure": {"cell": {"a": 4.904, "c": 26.195}, "sites": [["Mo", "6b", 0, 0, 0], ["Al", "12c", 0, 0, 0.169], ["Al", "18e", 0.344, 0, 0.25]], "relaxed_in": "r²SCAN", "starting_structure": "a measured one from the Crystallography Open Database"}, "values": {"mean_charges_e": {"Mo": -1.96, "Al": 0.39}, "charges_of_unlike_sites_e": {"Al1": 0.68, "Al2": 0.2}, "mean_basin_volumes_Å3": {"Mo": 25.1, "Al": 13.2}}, "ground_state": {"method": "r²SCAN", "program": "our DFT code", "energy_above_hull_meV_per_atom": 8, "magnetic_order": "none"}, "notes_on_the_results": {"notes": ["The remaining notes are on the crystal's structure and ground state.", "The crystal lies 8 meV per atom above another structure of this formula, a measured one (COD 1522874) in space group P6_322."]}, "run_times": {"this_property": ["Our DFT code, r²SCAN single point with Bader charges (12 atoms, 500 k-points): 1.9 min on 4 vCPUs (AMD EPYC)."]}}